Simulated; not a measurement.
{"property": "binding energies and charge levels of a defect pair", "host": "silicon", "formula": "Si", "space_group": "Fd-3m", "defect": "Sn on a site of Si next to Zn on a site of Si", "symbol": "Sn_Si–Zn_Si", "method": "The defects' values and the gaps are calculated by DFT, and not measured. The main ones are the hybrid HSE06's, with r²SCAN's beside them where those were obtained. The program is the DFT code, a plane-wave PAW code, at 420 eV, with one mean-value k-point in each supercell. In every functional the cell is held at r²SCAN's lattice, and the host's sites and the distances between them are r²SCAN's. At each charge r²SCAN relaxed many starts in the small cell (sites, bonds made or broken, spins and random moves), and the best of those in the main cell. HSE06 then relaxed the best few at the charges that might be stable, with further starts where a carrier might settle on one atom. In the main cell the lowest states' energies add r²SCAN's change from that k-point to a 2×2×2 mesh. Charged cells have Kumagai and Oba's correction (Phys. Rev. B 89, 195205), by our own code, with the static permittivity. Band edges are the perfect crystal's in the same functional, a hybrid's from a coarse mesh plus r²SCAN's change to a fine one, and they aren't shifted to the measured gap. As a check of the size, r²SCAN's lowest structures were relaxed again in the large cell. There is no spin–orbit coupling, dispersion term or vibrational energy. Each run's spin is collinear and fixed. Open shells with no net spin were tried only on dangling bonds in a covalent crystal, or where some moments had turned over by themselves. Holes on separate anions were mostly tried only with parallel spins, so their net spin is undecided.", "known_error": "Against 60 measured levels of pairs, most of them in Si and none a deep one in an oxide, this method's HSE06 missed by 0.09 eV on average and by at most 0.42, so close levels or spins may be in the wrong order, and 14 of the 60 came out metastable or at or beyond a band's edge. Against 18 measured binding energies HSE06 missed by 0.21 eV on average and by at most 0.74, nearly always binding too strongly. Other functionals' values weren't checked against measurements. Levels in wide-gap oxides and nitrides are probably less sure, since they move with the share of exact exchange. The large cell moved about 95% of r²SCAN's levels and bindings by 0.09 eV or less, though it tends to move a layered host's further. Searching 61 defects again, with three times the random moves, found a lower state in HSE06 for 5 of them, by 0.2 to 0.5 eV, and at 7 of 183 stable charges.", "definitions": "The two parts are nearest neighbours of their kinds of site, and an interstitial lies beside its partner or on an atom beside it. A binding energy is the separate parts' energy less the pair's, so it's positive where they attract. At a fixed charge the parts share it in the cheapest way that their counted states allow, which may leave a hole (h⁺) or an electron (e⁻) to the crystal. At a given Fermi level each has its own stable charge, and electrons come and go at that level. A neutral defect is the lowest of its neutral state and its charged ones with their carriers given to the crystal, at the band's edge or self-trapped. Each charge has the lowest sites, shape and spin that were found for it, so a level may join states on unlike sites. Levels are thermodynamic. Stable charges, structures and unlabelled values are HSE06's. A level at or just beyond an edge is of a localised state, and may lie inside the real gap, above all where HSE06's is too narrow. Another functional's values are for the same charges, from its own valence band, and may lie outside its own gap. They're left out where no such state was obtained in it, or its lowest isn't counted. A state isn't counted if a carrier has over 30% of its weight spread on the far half of the atoms, so shallow, hydrogen-like levels are missing, and such a donor or acceptor shows as charged across the gap. Nor is one in which the host breaks down at an extreme charge, by joining its anions with more holes than the parts bring or by further atoms leaving their sites, though most that have a milder charge's shape do count, as do most pairs with v_O at +2. Such states weren't searched in full. A state's energy is its cell's less the perfect cell's, with its electrons exchanged at the valence band's top and no reservoir for its atoms. Its nearest atoms are in Å from its middle. An atom's moment is the spin in its share of the cell, which can be a neighbour's dangling bond's. A small v is a vacancy.", "notes_with_values_in_HSE06_unless_they_name_another_method": ["Some of these results are doubtful; see the notes after them."], "band_gap_eV": {"HSE06": 1.14, "r2SCAN": 0.77}, "binding_energies": {"at_fixed_charge": [{"reaction": "Sn_Si(0) + Zn_Si(0) → Sn_Si–Zn_Si(0)", "binding_eV": {"HSE06": 0.43, "r2SCAN": 0.36, "r2SCAN_in_the_large_cell": 0.37}}, {"reaction": "Sn_Si(0) + Zn_Si(-1) → Sn_Si–Zn_Si(-1)", "binding_eV": {"HSE06": 0.3, "r2SCAN": 0.28, "r2SCAN_in_the_large_cell": 0.27}}, {"reaction": "Sn_Si(0) + Zn_Si(-2) → Sn_Si–Zn_Si(-2)", "binding_eV": {"HSE06": 0.0, "r2SCAN": 0.01, "r2SCAN_in_the_large_cell": 0.01}}], "by_fermi_level_in_HSE06": [{"fermi_level": "the valence band's top", "reaction": "Sn_Si(0) + Zn_Si(0) → Sn_Si–Zn_Si(0)", "binding_eV": {"HSE06": 0.43}}, {"fermi_level": "mid-gap", "reaction": "Sn_Si(0) + Zn_Si(-1) → Sn_Si–Zn_Si(-1)", "binding_eV": {"HSE06": 0.3}}, {"fermi_level": "the conduction band's bottom", "reaction": "Sn_Si(0) + Zn_Si(-2) → Sn_Si–Zn_Si(-2)", "binding_eV": {"HSE06": 0.0}}], "between_neutral_defects_in_HSE06": {"binding_eV": {"HSE06": 0.43}, "with_their_carriers_in_the_crystal": []}, "further_apart_in_r2SCAN": {"charge": -2, "about": "Some pairings beyond nearest neighbours, on the nearest pair's kinds of site, each relaxed once at its spin, with no search. A negative energy means that it's bound more strongly.", "pairings": [{"sites_apart_Å": 3.85, "energy_above_the_nearest_pair_eV": {"r2SCAN": 0.01}}, {"sites_apart_Å": 4.52, "energy_above_the_nearest_pair_eV": {"r2SCAN": -0.05}}, {"sites_apart_Å": 5.45, "energy_above_the_nearest_pair_eV": {"r2SCAN": -0.02}}]}}, "stable_charges_in_HSE06": [0, -1, -2], "charge_transition_levels": [{"transition": "(0/-1)", "above_valence_band_eV": {"HSE06": 0.45, "r2SCAN": 0.27, "r2SCAN_in_the_large_cell": 0.3}, "below_conduction_band_in_HSE06_eV": 0.7}, {"transition": "(-1/-2)", "above_valence_band_eV": {"HSE06": 0.93, "r2SCAN": 0.72, "r2SCAN_in_the_large_cell": 0.73}, "below_conduction_band_in_HSE06_eV": 0.22}], "levels_at_or_just_beyond_an_edge_in_HSE06": [{"transition": "(+1/0)", "above_valence_band_eV": {"HSE06": 0.0}, "below_conduction_band_in_HSE06_eV": 1.14}], "parts_alone": {"Sn_Si": {"stable_charges_in_HSE06": [0], "charge_transition_levels": []}, "Zn_Si": {"stable_charges_in_HSE06": [0, -1, -2], "charge_transition_levels": [{"transition": "(0/-1)", "above_valence_band_eV": {"HSE06": 0.32, "r2SCAN": 0.18, "r2SCAN_in_the_large_cell": 0.2}, "below_conduction_band_in_HSE06_eV": 0.83}, {"transition": "(-1/-2)", "above_valence_band_eV": {"HSE06": 0.63, "r2SCAN": 0.45, "r2SCAN_in_the_large_cell": 0.46}, "below_conduction_band_in_HSE06_eV": 0.52}], "levels_at_or_just_beyond_an_edge_in_HSE06": [{"transition": "(+1/0)", "above_valence_band_eV": {"HSE06": 0.01, "r2SCAN": -0.06, "r2SCAN_in_the_large_cell": -0.04}, "below_conduction_band_in_HSE06_eV": 1.14}]}}, "states": [{"method": "HSE06, with r²SCAN's change to the finer mesh in its energy", "charge": 1, "stable_for_fermi_levels_eV": null, "net_spin_μB": 1, "structure": "One Sn lies on a 4-fold site of Si, with 3 Si at 2.53 to 2.55 Å and 1 Zn at 2.78 Å. One Zn lies 0.42 Å from a 4-fold site of Si, with 3 Si at 2.31 to 2.40 Å and 1 Sn at 2.78 Å. Those two atoms are 2.78 Å apart. Its largest moments, in μB, are 0.15 on Si, 0.15 on Si and 0.11 on Zn.", "energy_eV": {"HSE06": -8072.103}, "of_which_Kumagai_Oba_correction_eV": 0.12}, {"method": "HSE06, with r²SCAN's change to the finer mesh in its energy", "charge": 0, "stable_for_fermi_levels_eV": [0.0, 0.45], "net_spin_μB": 0, "structure": "One Sn lies on a 4-fold site of Si, with 3 Si at 2.53 to 2.55 Å and 1 Zn at 2.78 Å. One Zn lies 0.43 Å from a 4-fold site of Si, with 3 Si at 2.32 to 2.34 Å and 1 Sn at 2.78 Å. Those two atoms are 2.78 Å apart.", "energy_eV": {"HSE06": -8072.103}, "of_which_Kumagai_Oba_correction_eV": 0, "nearest_atoms": ["Sn -0.82 0.78 0.82", "Zn 0.82 -0.78 -0.82", "Si 1.95 0.90 -1.95", "Si -0.92 -1.89 -1.92", "Si 1.92 -1.89 0.93", "Si -2.26 -0.72 2.26", "Si 0.73 2.23 2.22", "Si -2.22 2.23 -0.73"], "next_state_found": {"method": "HSE06, with r²SCAN's change to the finer mesh in its energy", "higher_by_eV": {"HSE06": 0.15}, "net_spin_μB": 2, "structure": "One Zn lies 0.34 Å from a 4-fold site of Si, with 3 Si at 2.32 to 2.41 Å and 1 Sn at 2.65 Å. One Sn lies on a 4-fold site of Si, with 3 Si at 2.53 to 2.55 Å and 1 Zn at 2.65 Å. Those two atoms are 2.65 Å apart. Its largest moments, in μB, are 0.29 on Sn, 0.28 on Zn, 0.21 on Si and 0.21 on Si."}}, {"method": "HSE06, with r²SCAN's change to the finer mesh in its energy", "charge": -1, "stable_for_fermi_levels_eV": [0.45, 0.93], "net_spin_μB": 1, "structure": "One Sn lies on a 4-fold site of Si, with 3 Si at 2.53 to 2.54 Å and 1 Zn at 2.66 Å. One Zn lies 0.35 Å from a 4-fold site of Si, with 3 Si at 2.33 to 2.34 Å and 1 Sn at 2.66 Å. Those two atoms are 2.66 Å apart. Its largest moments, in μB, are 0.30 on Sn and 0.16 on Zn.", "energy_eV": {"HSE06": -8071.657}, "of_which_Kumagai_Oba_correction_eV": 0.06, "nearest_atoms": ["Sn -0.77 0.76 0.77", "Zn 0.77 -0.76 -0.77", "Si 1.95 0.86 -1.95", "Si 1.95 -1.93 0.87", "Si -0.87 -1.94 -1.95", "Si -2.24 -0.68 2.24", "Si 0.69 2.24 2.23", "Si -2.23 2.24 -0.69"]}, {"method": "HSE06, with r²SCAN's change to the finer mesh in its energy", "charge": -2, "stable_for_fermi_levels_eV": [0.93, 1.14], "net_spin_μB": 0, "structure": "One Zn lies on a 4-fold site of Si, with 3 Si at 2.33 Å and 1 Sn at 2.52 Å. One Sn lies on a 4-fold site of Si, with 1 Zn at 2.52 Å and 3 Si at 2.53 to 2.54 Å. Those two atoms are 2.52 Å apart.", "energy_eV": {"HSE06": -8070.729}, "of_which_Kumagai_Oba_correction_eV": 0.32, "nearest_atoms": ["Zn 0.73 0.73 0.73", "Sn -0.73 -0.73 -0.73", "Si -0.81 1.97 1.96", "Si 1.97 -0.81 1.96", "Si 1.96 1.96 -0.81", "Si 0.63 -2.24 -2.24", "Si -2.24 0.63 -2.24", "Si -2.24 -2.24 0.63"]}], "search": {"charges_tried": [-4, -3, -2, -1, 0, 1, 2, 3, 4], "r2SCAN_relaxations_in_the_small_cell": 304, "r2SCAN_relaxations_in_the_main_cell": 16, "HSE06_relaxations": 7}, "host_crystal": {"lattice": "relaxed in r²SCAN", "primitive_cell_Å": ["0.0000 2.7221 -2.7221", "-2.7221 -2.7221 0.0000", "0.0000 2.7221 2.7221"], "atoms_Å": ["Si -2.0415 0.6805 -2.0416", "Si -0.6805 2.0416 2.0416"], "static_permittivity_in_r2SCAN_xx_yy_zz": [11.7, 11.7, 11.7], "supercells": {"small": {"atoms": 64, "nearest_image_Å": 10.9}, "main": {"atoms": 216, "nearest_image_Å": 16.3, "matrix": [[-3, -6, -3], [-3, 0, 3], [-3, 0, -3]], "k_point": [0.23, -0.23, -0.25]}, "large": {"atoms": 512, "nearest_image_Å": 21.8}}}, "notes_on_the_results": {"notes_with_values_in_HSE06_unless_they_name_another_method": ["Zn_Si(+1) has another spin within 0.1 eV, so its spin is undecided."]}, "run_times": ["search of many r²SCAN relaxations, four at a time, in the small cell, 12 runs (64 atoms): 225 to 831 s each on 16 vCPUs (AMD EPYC).", "r²SCAN relaxation, in the main cell, 20 runs: 70 to 330 s each on 8 vCPUs (AMD EPYC).", "HSE06 band edges, in the primitive cell (2 atoms): 7 s on 32 vCPUs (AMD EPYC).", "r²SCAN band edges, in the primitive cell, 2 runs (2 atoms): 6 to 14 s each on 32 vCPUs (AMD EPYC).", "HSE06 relaxation, in the main cell, 8 runs: 7 to 18 s each on one H100.", "r²SCAN single point, in the main cell on 2×2×2 k-points, 20 runs: 87 to 700 s each on 16 vCPUs (AMD EPYC, Intel Xeon).", "r²SCAN single point, in the main cell, 7 runs: 55 to 159 s each on 8 vCPUs (AMD EPYC).", "r²SCAN relaxation, in the large cell: 113 s on 32 vCPUs (AMD EPYC).", "r²SCAN relaxation, in the large cell, 5 runs: 9 to 17 s each on one H100."]}